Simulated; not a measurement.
{"formula": "YZr2Co3", "space_group": "P4/mmm", "property": "optical response and colour of a metal", "method": {"name": "r²SCAN", "program": "dft", "known_error": "In our tests on 21 metals, its reflectance near 633 nm missed the measured one by 4 percentage points in the median, but by 19 to 28 in copper, TiN and AuAl₂, and in an earlier test by 38 in VN."}, "notes": ["The spectrum is that of independent particles, without local fields or spin–orbit coupling. The free electrons' damping isn't calculated, but taken as 0.1 eV. The transitions between bands are smeared by 0.1 eV, and their lifetimes, which would smooth peaks and dips, are left out.", "A reflectance is a flat surface's at normal incidence, and the colour is that of its mirror reflection in daylight. They and ε are means over polarisations. The film is free-standing and has that mean ε, and the sunlight is AM1.5G. The sphere is far smaller than the wavelength, and a value for a range is a mean over photon energy.", "These are the figures of the magnetic order that is given, and can change much with that order. The plasma energy and colour can be far off if the moments are false.", "The lowest plasmon is taken as the first energy at which ε₁ rises through zero with an ε₂ under 2, or under 5 if that zero is sharp. The strongest peak of energy loss can lie far higher. Over 8 eV ε₁ often grazes zero, so the plasmon can be many eV wide, and another zero could have counted. Its energy hasn't been tested against measurement.", "The remaining notes are on the crystal's structure and ground state.", "r²SCAN can give a metal moments that are too large, or that the real one lacks, and can choose the wrong order."], "values": {"unscreened_plasma_energy_of_free_electrons_eV": 3.96, "least_unscreened_plasma_energy_over_polarisations_eV": 3.01, "polarisation_of_plasmon_and_onset": "across c", "lowest_plasmon_eV": 13.72, "interband_onset_eV": null, "reflectance_percent": {"450 nm": 51, "550 nm": 48, "633 nm": 46, "650 nm": 45}, "permittivity_at_633_nm": {"ε1": 11, "ε2": 17}, "interband_ε2": {"0.5 eV": 41, "0.75 eV": 24, "1 eV": 15, "1.25 eV": 12, "1.5 eV": 12, "2 eV": 18, "3 eV": 17, "5 eV": 12}, "colour_CIELAB": {"L*": 75, "a*": 0, "b*": -3, "C*": 3}, "sunlight_absorbed_by_an_opaque_piece_percent": 49, "daylight_through_a_10_nm_film_percent": 23, "width_of_hyperbolic_range_eV": 0.0, "absorption_of_a_small_sphere_in_water_um2_per_um3": {"400 to 700 nm": 11, "700 to 1350 nm": 7.3}, "mean_interband_ε2_from_800_to_2500_nm": 19}, "structure": {"cell": {"a": 3.254, "c": 9.873}, "sites": [["Y", "1a", 0, 0, 0], ["Zr", "2g", 0, 0, 0.3372], ["Co", "1d", 0.5, 0.5, 0.5], ["Co", "2h", 0.5, 0.5, 0.192]], "relaxed_in": "r²SCAN", "starting_structure": "a calculated one from the Alexandria database"}, "ground_state": {"method": "r²SCAN", "program": "dft", "energy_above_hull_meV_per_atom": 0, "magnetic_order": "ferromagnetic"}, "notes_on_the_results": {"notes": ["The free electrons' plasma energy is 3.96 eV (4.4 across c and 3.0 along c). The plasmon is given for light polarised across c, where the crystal conducts best. That polarisation's ε₁ first rises through zero at 1.22 eV, but with an ε₂ of 12 that is too damped to count as a plasmon. The lowest zero that is sharp, or has little loss, is the plasmon at 13.72 eV.", "Up to 8 eV, the mean ε₂ of the transitions between bands has a local peak of 20 at 2.6 eV. For light polarised across c, the ε₂ of the transitions between bands is already over 1 at 0.3 eV, the lowest energy that is looked at, so no onset is given. A clear window, in which it stays under 1 just above the plasmon, is looked for only where the plasmon lies under 5 eV.", "Between 0.5 and 5 eV, a small sphere of it in water absorbs with its most prominent peak at 1.20 eV, where its cross-section for each volume is 9.1 μm² per μm³ and ε is −0.69 + 12i for the polarisation that absorbs most. By 5 eV that cross-section has risen further, to 45. The sphere's plasmon needs ε₁ near −3.5 and a small ε₂.", "From 1.10 eV to 1.21 eV, ε₁ is negative for one polarisation and positive for another. But to count as hyperbolic it has to be larger in size than ε₂ in both, and no such range is 0.05 eV wide. Within that stretch it comes nearest at 1.17 eV, where ε is −1.9 + 12i across c and 2.4 + 15i along c."]}, "run_times": {"this_property": ["r²SCAN single point with independent-particle optics (6 atoms, 968 k-points, 484-point k-mesh for the optics, 109 bands, k·p interpolation between the k-points, spin-polarised): 2.0 min on 4 vCPUs (AMD EPYC)."]}}